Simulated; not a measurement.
{"formula": "GeSi", "space_group": "F-43m", "property": "surface energy and band edges", "of": {"face": "(1 1 1)", "terminations": ["Si, with Ge at 0.80 Å beneath it as cut", "Ge, with Si at 0.80 Å beneath it as cut"]}, "method": {"name": "r²SCAN on a slab, with HSE06 for the band edges that are marked so", "program": "dft", "known_error": "In our tests on ten faces, ionisation energies were on average 0.4 eV off in HSE06 and 0.8 in r²SCAN, and up to 1.1 and 1.7 too low (MgO), and seven faces' affinities 0.3 and 0.4 eV off on average, and up to 0.9 and 1.2; the surface energy is untested."}, "notes": ["The band edges given are the crystal's own.", "Broken Ge–Si bonds may be left dangling, and a face that rebonds can have a far lower energy and other band edges.", "The surface stress is rough: in our test on one face of a metal, it went from 0.8 to 1.9 N/m with the mesh and the thickness.", "The cut breaks 7.5 Ge–Si (2.40 Å) bonds per nm², for the two new faces together.", "The slab's two sides differ, so its energy and stress are their means, and any pair of numbers is in the order of the terminations.", "The slab is bare and stoichiometric. A learned potential (PET-OMat) chose its cut and starting positions, from which r²SCAN relaxed it, with its middle held. A reconstruction may have been missed."], "caution": "Some of these results are doubtful; see the notes after them.", "values": {"mean_surface_energy_J_per_m2": 1.59, "ionisation_energy_eV": [5.04, 5.02], "electron_affinity_eV": [4.27, 4.24], "ionisation_energy_hse06_eV": [5.19, 5.11], "electron_affinity_hse06_eV": [4.1, 4.01], "work_function_eV": [4.76, 4.73], "mean_tensile_surface_stress_averaged_over_directions_N_per_m": -0.6, "outer_atoms_move_out_from_slab_middle_A": [{"Si": -0.1}, {"Ge": -0.1}]}, "structure": {"cell": {"a": 5.545}, "sites": [["Ge", "4a", 0, 0, 0], ["Si", "4c", 0.25, 0.25, 0.25]], "relaxed_in": "r²SCAN", "starting_structure": "a calculated one from the Materials Project", "slab": {"atoms": 14, "thickness_A": 22.4, "surface_cell": {"a": 3.92, "b": 3.92, "gamma": 120.0}}}, "ground_state": {"method": "r²SCAN", "program": "dft", "energy_above_hull_meV_per_atom": 13, "magnetic_order": "none"}, "notes_on_the_results": {"notes": ["The slab has no gap, because its faces have states of their own or charge passes between them. Moments or a larger reconstruction could open a gap and lower the energy.", "HSE06 was run on a mesh that is coarse for a slab with no gap, so its band edges are less sure.", "The remaining notes are on the crystal's structure and ground state.", "At its size, the gap in r²SCAN is typically 20 to 40% too narrow, by our tests, and can be under half the real one."]}, "run_times": {"this_property": ["The learned potential PET-OMat, first guess at the structure, which DFT may not use (2 atoms): 9 s on 4 vCPUs (AMD EPYC).", "The learned potential PET-OMat, screening and relaxations of candidate slabs, 3 runs (at most 128 atoms): from 26 s (1 face) to 75 s (7 faces) on 16 vCPUs, summing to 2.1 min.", "r²SCAN single point, 4 runs (cell with vacuum): from 16 s (32 atoms, 32 k-points) to 38 s (22 atoms, 140 k-points) on 16 vCPUs (AMD EPYC), summing to 1.7 min.", "r²SCAN single point, 14 runs: from 7 s (2 atoms, 704 k-points) to 1.9 min (24 atoms, 32 k-points, cell with vacuum) on 4 vCPUs, summing to 7.1 min.", "r²SCAN relaxation in a fixed cell, 4 runs (cell with vacuum): from 10 s (10 atoms, 36 k-points, 4 steps) to 71 s (16 atoms, 70 k-points, 5 steps) on 4 vCPUs, summing to 2.9 min.", "r²SCAN relaxation in a fixed cell, 4 runs (cell with vacuum): from 7 s (10 atoms, 100 k-points, 3 steps) to 36 s (32 atoms, 18 k-points, 7 steps) on 16 vCPUs (AMD EPYC), summing to 88 s.", "r²SCAN single point with band energies (32 atoms, 32 k-points, bands at 26 k-points, cell with vacuum): 60 s on 16 vCPUs (AMD EPYC).", "r²SCAN single point with band energies, 2 runs (2 atoms, bands at 1 k-point): 4 s (7×7×7 k-mesh) and 4 s (432 k-points) on 4 vCPUs (AMD EPYC).", "HSE06 single point with band energies (2 atoms, 7×7×7 k-mesh, bands at 2 k-points): 5 s on 16 vCPUs (AMD EPYC).", "HSE06 single point, 3 runs (cell with vacuum): from 22 s (10 atoms, 36 k-points) to 3.6 min (24 atoms, 15 k-points) on 16 vCPUs (AMD EPYC), summing to 7.2 min.", "Together these used 4.3 vCPU-hours.", "These runs were for 3 cuts of its faces together."]}}